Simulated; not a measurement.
{"formula": "Cs2La2ZrSe6", "space_group": "C2/m", "property": "relaxed structure and formation energy", "method": {"name": "r²SCAN+rVV10", "program": "dft"}, "notes": ["A learned potential took the relaxation's first steps, and DFT finished it. No distortion of lower symmetry was looked for, except any that an order of spins or orbitals brings, so the crystal may be unstable against one.", "The hull is built from a list of measured and predicted phases of these elements, in the same method. Most of those were relaxed by a learned potential and then loosely by DFT, which in a few left the potential's cell as it was.", "In our tests the cohesive energies of 22 transition metals missed by 0.4 eV per atom on average, and a compound carries its elements' errors in proportion.", "A label such as Se1 counts that element's sites, in the structure's order.", "Our list of phases has no other structure of this formula, so none was compared.", "The gap in r²SCAN+rVV10 is typically 20 to 30% too narrow, by our tests."], "structure": {"cell": {"a": 7.393, "b": 12.658, "c": 8.8, "beta": 106.87}, "sites": [["Cs", "4g", 0, 0.1729, 0], ["La", "4h", 0, 0.3336, 0.5], ["Zr", "2c", 0, 0, 0.5], ["Se", "4i", 0.2389, 0, 0.3152], ["Se", "8j", 0.2179, 0.1524, 0.6859]], "relaxed_in": "r²SCAN+rVV10", "before_relaxation": {"source": "a calculated one from the Alexandria database", "space_group": "C2/m", "cell": {"a": 7.458, "b": 12.751, "c": 8.913, "beta": 106.6}, "sites": [["Cs", "4g", 0, 0.1714, 0], ["La", "4h", 0, 0.3335, 0.5], ["Zr", "2c", 0, 0, 0.5], ["Se", "4i", 0.2407, 0, 0.3173], ["Se", "8j", 0.2168, 0.1531, 0.6836]]}}, "values": {"formation_energy_eV_per_atom": -1.932, "energy_above_hull_meV_per_atom": 42, "cohesive_energy_eV_per_atom": 4.86, "band_gap_eV": 2.07, "gap_is_direct": false, "least_direct_gap_eV": 2.2, "density_g_per_cm3": 4.67, "volume_Å3_per_atom": 35.82, "magnetic_order": "none", "dimensions_of_bonding": 3, "is_polar": false, "nearest_neighbours_Å": {"Zr–Se": 2.73, "La–Se": 3.0, "Cs–Se": 3.57}, "neighbours": {"Cs": "6 Se (2 at 3.57, 2 at 3.59 and 2 at 3.68 Å)", "La": "6 Se (4 at 3.00 and 2 at 3.01 Å) [LaSe₆ octahedron, angles 79 to 96°]", "Zr": "6 Se at 2.73 Å [ZrSe₆ octahedron]", "Se1": "1 Zr at 2.73 Å, 2 La at 3.00 Å and 2 Cs at 3.57 Å", "Se2": "1 Zr at 2.73 Å, 2 La at 3.00 and 3.01 Å and 2 Cs at 3.59 and 3.68 Å"}, "lowest_mixture_of_other_formulas": [{"formula": "CsLaSe2", "space_group": "R-3m", "share_of_atoms": 0.364, "formation_energy_eV_per_atom": -2.095, "structure_is_by_analogy": true}, {"formula": "La2ZrSe5", "space_group": "Pnma", "share_of_atoms": 0.364, "formation_energy_eV_per_atom": -2.102, "structure_is_from": "the Materials Project"}, {"formula": "Cs2ZrSe3", "space_group": "Cmcm", "share_of_atoms": 0.273, "formation_energy_eV_per_atom": -1.641, "structure_is_from": "the Materials Project"}], "energy_above_that_mixture_meV_per_atom": 42}, "notes_on_the_results": {"notes": ["Through its 6 Se, La shares edges with 3 La and 3 Zr. Through its 6 Se, Zr shares edges with 6 La. That count leaves out Cs.", "The formation energy is relative to bcc Cs, double hcp La, ω-Zr (lower in r²SCAN+rVV10 than its usual form) and trigonal Se.", "No moments survive from a start with parallel spins.", "The band gap is indirect, from Γ to the zone-boundary point k = (0, 1, 0). The least direct gap lies at the zone-boundary point k = (0, 1, 0). Here k is in the reciprocal axes of the conventional cell."], "on_the_method": {"known_error": "On compounds with a large volume per atom in our tests, it missed measured formation enthalpies by 0.06 eV per atom and volumes by 1.7% on average. Its competing phases and elements may have used any of our builds. Put on one zero, their energies agreed within 0.13 meV per atom in nine of ten, but about one magnetic run in fifty ended in another state."}}, "run_times": {"relaxation_and_ground_state": ["The learned potential PET-MAD, first guess at the structure, which DFT may not use (11 atoms): 12 s on 4 vCPUs (AMD EPYC).", "r²SCAN+rVV10 single point (11 atoms, 3×3×3 k-mesh, spin-polarised): 13 s on 4 vCPUs (AMD EPYC).", "r²SCAN+rVV10 relaxation, 2 runs (11 atoms): 6 s (100 k-points, 2 steps) and 10 s (3×3×3 k-mesh, 6 steps) on 16 vCPUs (AMD EPYC).", "r²SCAN+rVV10 single point with band energies (11 atoms, 24 k-points, bands at 77 k-points): 8 s on 16 vCPUs (AMD EPYC).", "r²SCAN+rVV10 single point with band energies (11 atoms, 24 k-points, bands at 10 k-points): 13 s on 4 vCPUs (AMD EPYC).", "Together these used 8.9 vCPU-minutes."]}}